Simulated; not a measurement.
{"formula": "Ca2Co6P5", "space_group": "I4/mmm", "property": "plasma frequency and Fermi velocity", "method": {"name": "r²SCAN", "program": "The DFT code and BoltzTraP2 26.3.1", "known_error": "In our tests on 28 metals, its plasma frequencies missed the measured ones by 13% in the median and were mostly too high, most of all in the magnets Fe and FeSn, at 1.7 and 2.6 times the measured."}, "notes": ["BoltzTraP2 interpolated the bands from 1053 irreducible k-points. The sums over the Fermi surface are at 300 K, without spin–orbit coupling. The plasma frequency is Drude's, unscreened. All electrons are taken to have one mean free path λ, which isn't calculated. Correlations that make electrons heavier are left out.", "These are the figures of the magnetic order that is given, and can change much with that order.", "The remaining notes are on the crystal's structure and ground state.", "r²SCAN puts the magnetic metals Cr, Fe and Co too low in energy beside many of their compounds, so one that has been made can seem unstable, most of all where that element is among its competing phases.", "r²SCAN can give a metal moments that are too large, or that the real one lacks, and can choose the wrong order."], "caution": "The crystal's structure or ground state is in some doubt; see the notes after the results.", "structure": {"cell": {"a": 3.745, "c": 24.58}, "sites": [["Ca", "4e", 0, 0, 0.1508], ["Co", "4d", 0, 0.5, 0.25], ["Co", "8g", 0, 0.5, 0.052], ["P", "2a", 0, 0, 0], ["P", "4e", 0, 0, 0.2962], ["P", "4e", 0, 0, 0.402]], "relaxed_in": "r²SCAN", "starting_structure": "a calculated one from the Open Quantum Materials Database"}, "values": {"plasma_frequency_eV": 2.8, "rms_fermi_velocity_1e5_m_per_s": 2.97, "resistivity_times_mean_free_path_1e-16_ohm_m2": 20.4, "lowest_plasma_frequency_eV": 1.87, "highest_plasma_frequency_eV": 3.16, "resistivity_times_mean_free_path_along_best_axis_1e-16_ohm_m2": 16.1, "resistivity_times_mean_free_path_along_worst_axis_1e-16_ohm_m2": 43.4}, "ground_state": {"method": "r²SCAN", "program": "dft", "energy_above_hull_meV_per_atom": 21, "magnetic_order": "antiferromagnetic", "kind_of_order_is_decided_in_this_method": false}, "notes_on_the_results": {"notes": ["The plasma frequency is 3.16 eV in the ab plane and 1.87 along c, with a root mean square of 2.80. On their own k-mesh, these sums have 0.45 states per eV and atom at the Fermi level.", "The resistivity times λ is 16.1 × 10⁻¹⁶ Ω m² in the ab plane and 43.4 along c, with a harmonic mean of 20.4.", "The remaining notes are on the crystal's structure and ground state.", "The magnetic order is undecided, since the lowest states are too close to rank with confidence."]}, "run_times": {"this_property": ["r²SCAN single point with band energies, 17 runs (26 atoms, 256 k-points, spin-polarised): from 39 s (bands at 42 k-points) to 2.0 min (bands at 160 k-points) on 16 vCPUs (AMD EPYC), summing to 23 min.", "BoltzTraP2, band interpolation and Boltzmann transport, 5 runs (26 atoms, 40 bands): from 4 s (84 irreducible k-points) to 20 s (1,053 irreducible k-points) on 4 vCPUs (AMD EPYC), summing to 46 s.", "Together these used 6.2 vCPU-hours."]}}